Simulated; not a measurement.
{"formula": "CuFeCl4", "space_group": "P-42c", "property": "refractive index and optical absorption", "method": {"name": "r²SCAN+U+rVV10 by independent particles, moved to HSE06's gap, without excitons, local fields, phonons or spin–orbit coupling", "program": "dft", "known_error": "We have no test on magnets, and in our tests on 54 other crystals with direct gaps over 1.2 eV, it missed the refractive index measured below the gap by 3% on average."}, "notes": ["In a magnet one shift for all transitions is crude, and those within an ion's own shell, which colour many such crystals, are missing.", "The onsets share the error of HSE06's gap. In our tests on 44 magnetic insulators of 3d metals, HSE06 missed the measured gap, mostly an edge of absorption, by 0.7 eV on average, and was usually too wide.", "The remaining notes are on the crystal's structure and ground state.", "r²SCAN binds monovalent Cu in halides too weakly against divalent Cu and the metal, by 0.3 to 0.5 eV for each Cu atom in our tests against measurement. So it makes the real CuCl, CuBr and CuI unstable, and halides with less Cu too stable.", "In our tests on five chlorides and bromides, the gap in r²SCAN with a U was up to 1.5 eV too narrow.", "r²SCAN+U+rVV10 can choose the wrong magnetic order, or give one to a crystal that really has none."], "structure": {"cell": {"a": 5.252, "c": 10.205}, "sites": [["Cu", "2e", 0, 0, 0], ["Fe", "2b", 0.5, 0, 0.25], ["Cl", "8n", 0.2504, 0.2573, 0.6257]], "relaxed_in": "r²SCAN+U+rVV10 (U = 2.5 eV on Fe)", "starting_structure": "a calculated one from the Alexandria database"}, "values": {"refractive_index_at_long_wavelengths": 2.18, "electronic_permittivity": 4.73, "refractive_index_at_589_nm": 3.81, "refractive_index_at_589_nm_by_polarisation": {"across c": 3.32, "along c": 4.64}, "birefringence_at_long_wavelengths": 0.189, "birefringence_at_589_nm": 1.319, "abbe_number": null, "onset_of_direct_absorption_at_1_per_μm_eV": 2.02, "onset_above_band_gap_eV": 0.07, "onset_of_direct_absorption_at_10_per_μm_eV": 2.11, "direct_absorption_at_589_nm_per_μm": 7.6, "efficiency_of_an_ideal_solar_cell_0.5_μm_thick_by_direct_absorption_percent": 20.5}, "ground_state": {"method": "r²SCAN+U+rVV10", "program": "dft", "energy_above_hull_meV_per_atom": 72, "magnetic_order": "antiferromagnetic"}, "notes_on_the_results": {"notes": ["Every transition is moved up by 0.92 eV, which makes the least direct gap 1.96 eV, as in HSE06. That is also its band gap.", "The transition across r²SCAN+U+rVV10's least direct gap is weak: its Kane energy 2|p|²/m is 0.01 eV, as a mean over polarisations (0.02 across c and 0.00 along c). That is summed over the 3 transitions within about 0.03 eV of the lowest. The first transition at that point whose mean Kane energy is 1 eV or more lies 3.00 eV higher.", "The polarisations' onsets lie close together: their spread, from where one reaches 1 per μm to where all do, is 0.07 eV.", "Up to 9 eV, the mean ε₂, smoothed by 0.1 eV, has peaks of 8.5 at 2.4 eV, 2.2 at 4.7 eV, 2.0 at 6.7 eV and 2.2 at 7.6 eV.", "Light of 589 nm lies above the direct gap, so the index there is the real part of a complex one, which we haven't tested and which can change fast with the wavelength. The mean index doesn't rise from 656 nm to 486, where it is 2.76 and 1.83, so it has no Abbe number.", "Sunlight (AM1.5G) offers 15.6 mA/cm² above the band gap of 1.96 eV, of which a film 500 nm thick on a mirror, with no reflection at its front, absorbs 13.5. With only the radiative loss of a perfect absorber with that gap, a film's efficiency would be 20.5%."]}, "run_times": {"this_property": ["HSE06 single point with band energies (48 atoms, 4 k-points, bands at 3 k-points, spin-polarised): 71 s on 32 vCPUs (Intel Xeon).", "r²SCAN+U+rVV10 single point with independent-particle optics (48 atoms, 32 k-points, 499 bands, k·p interpolation between the k-points, spin-polarised): 4.8 min on 16 vCPUs (Intel Xeon).", "r²SCAN+U+rVV10 single point with independent-particle optics (48 atoms, 32 k-points, 1 k-point for the optics, 109 empty bands, spin-polarised): 97 s on 16 vCPUs (AMD EPYC).", "Together these used 2.3 vCPU-hours."]}}